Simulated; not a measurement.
{"title": "A matched pair for the selective deposition of Mo: MoCl₅, with no inhibitor, on Mo(110) and on AlN", "precursor": "MoCl₅ [molybdenum pentachloride]", "co-reactant": "H₂ [hydrogen]", "series": ["Selective deposition: each precursor, with no inhibitor, on two surfaces. The first is bare Mo(110), and the second is AlN(0001), with NH₂ on three in four of the top Al atoms and NH₃ on the rest", "Selective deposition: MoCl₅ [molybdenum pentachloride], with no inhibitor, on two surfaces. The first is bare Mo(110), and the second is each member in turn"], "method": "Plane-wave PAW DFT, on periodic slabs. Learned potentials quenched any glass and proposed the poses and paths, and r²SCAN+rVV10 refined the lowest, so it gives the structures, bond lengths and charges. The other functionals' energies are single points on those structures, with hybrids only where the slab has a gap. A lower pose or path may exist, and only a few sorts of first reaction were searched.", "known_errors": "Such calculations failed our test of whether they predict a measured selectivity. A kinetic rule, which we fixed beforehand, turned their energies into a call of growth on one surface, on the other, or with no selectivity. It was right for 22 of 50 published cases (44%), where always saying “no selectivity” is right for 25. Of the 25 selective cases it got 6 and had 3 backwards, and it called 9 of the other 25 selective. Where all the functionals agreed it was right for 19 of 38. On 24 further cases it got 11, as does that same guess. This tests the slabs, the energies and that rule together, and says nothing of any one energy's accuracy. The simpler comparisons of rates that are given here weren't tested themselves, and neither they nor the methods' agreement should be read as a forecast of whether or where a film grows. Each surface is one small, ideal patch, which is taken to stay as it is. A rate is that of the most reactive site that was found, however scarce, so a face with few such sites can seem as reactive as one with many. Steps, grain boundaries, dirt, later reactions, the precursor's decomposition in the gas and the growth of nuclei are left out, so a ratio of first steps' rates isn't a film's selectivity. This method's transition states missed our check against measurements: r²SCAN+rVV10 put 18 of 19, mostly of small molecules on silicon and metals, lower against the gas than experiments do, and was off by 0.38 eV on average (76% of their mean size, or 3.7 decades in a rate at 250 °C), and rev-vdW-DF2 by 0.30 eV (59%). A second check judged r²SCAN+rVV10's mean errors by pass marks that we fixed beforehand. Its measurements are mostly of small molecules, and its desorptions mostly of weakly bound ones, near 200 K. The 55 free-energy barriers to desorption from metals were 22% off, mostly too high, which passes, but is no better than guessing one value for all (rev-vdW-DF2 was 30% off, mostly too low, and misses). Without Au and Ag r²SCAN+rVV10's error is 32%, which would miss. The 31 on bare oxides and graphite were 18% off, which passes (rev-vdW-DF2 was 29% off, and misses). The 20 prefactors of desorption were 1.5 decades off, mostly too high, which only just passes, but is no better than guessing one value for all. The 16 free-energy barriers to a first reaction on metals were 26% off, mostly too low, which misses (rev-vdW-DF2 was 26% off, mostly too low, and misses). The 14 free-energy barriers to a layer's decomposition on metals were 51% off, mostly too high, which misses, and is no better than guessing one value for all (rev-vdW-DF2 was 50% off, and misses). The worst was four times too high, in a perfect layer that left its fragments no free site, and 3 more layers gave no value. The 10 chances that a precursor reacts at a collision were 4.2 decades off, too high in 8, which misses, and is no better than guessing one value for all (rev-vdW-DF2 was 4.0 decades off, too high in 8, and misses). About half of those references are our estimates from the dose that saturates a face, whereas the calculation is for its best site. The 12 chances that H₂ or CH₄ reacts at a collision with a metal were 1.6 decades off, too high in 12, which passes (rev-vdW-DF2 was 1.0 decades off, too high in 10, and passes). The 43 full layers' densities were 27% off, which misses. On metals the outcome was right for 42 of 43 molecules that react on heating, and 18 of 27 that leave whole, which misses. Another 5 of its slowest cases hadn't ended. No rate was checked for a precursor of Mo, Ru or Hf, on a native oxide, or for any precursor on a layer.", "definitions": "Energies are electronic ones, in eV, with no zero-point term. A binding energy, a top and a reaction energy count from the surface and the molecule apart, and are negative where they lie lower. A reaction's top is its highest saddle, or what stands in for one, and its products may lie higher still. Its barrier is that top above the whole molecule's bound state, as it's given. No barrier was searched between that state and the gas or a path's start, so the desorption barrier is taken as the binding's size. A reaction's values are those of the site where its path was followed, and its product may lie lower at another. A table of the fastest reaction's rates takes each method's own fastest at each temperature. Where an earlier saddle is given, though, it does lie between the gas and the bound state, and the top is the highest after it. A star marks what is bound to the surface, and ·H a molecule or ligand that has taken up a hydrogen.", "rates": {"about": "Rates are by transition-state theory, from each named method's energies on r²SCAN+rVV10's structures, with a value for each temperature. The spread is the range of the methods' logarithms. rev-vdW-DF2 and optB88-vdW are close kin, so their agreement shows little. Gases are ideal, with their translation, rigid rotation, symmetry number and spin. Calculated vibrations are r²SCAN+rVV10's harmonic ones, of the whole molecule and of the surface's light atoms that it engages. A small imaginary one counts as real, and any under 50 cm⁻¹ is raised to that. Estimated vibrations come from a rule of ours, which turns a gas's rigid motions into soft vibrations and is fitted to calculated ones, so their prefactors are only typical ones. On 919 calculated states, most of them outside that fit, it misses the free energy's thermal part by 12% on average (about 13-fold in a rate at 280 °C), and by far more with bulky ligands, so it's shifted to match a like calculated state where there is one. Every site is taken to cover 0.2 nm², to match the calculated one, to ignore its neighbours and to trap each molecule that strikes it while it's empty. Desorption follows from that by detailed balance. Where an earlier saddle lies between the gas and the bound molecule, desorption has to cross that too. “At once” marks a constant over kT/h, about 10¹³ s⁻¹, where this theory fails and no spread is given. A reaction's rate is how fast an unreacted site is converted for good, if that were its only reaction. A product can fall back until its by-product leaves, or until a further step uses it up, which is assumed to take a second. Only the time that a site spends unreacted is counted, so a rate can exceed that step's. A reaction with no barrier, whose product lies below the bound molecule, is taken straight from the gas, with no wait as that molecule, so its rate is an upper limit. An H atom that splits off an arriving molecule on a metal is assumed not to return. The rate includes the wait for a molecule, so it can't exceed the collisions, and methods that all reach that limit may still differ on the barrier. Tunnelling, other conformers and a weakly bound molecule's free gliding are left out, so the spread isn't the whole error. These are single steps on an ideal face, and not rates of growth.", "celsius": [250, 400, 550], "pressures_Pa": {"co-reactant": 100}}, "surfaces": {"Mo(110)": {"is": "bare Mo(110)", "work_function_eV": {"r²SCAN+rVV10": 4.74}}, "AlN": {"is": "AlN(0001), with NH₂ on three in four of the top Al atoms and NH₃ on the rest", "note": "The slab is undoped, so the field of the crystal's spontaneous polarisation isn't screened by carriers. Its lowest empty level lies at its back, which narrows its gap and can take an adsorbate's electron.", "slab's_band_edges_from_the_vacuum_eV": {"r²SCAN+rVV10": {"highest_filled": -5.23, "lowest_empty": -2.35}, "HSE06-D3(BJ)": {"highest_filled": -5.87, "lowest_empty": -2.41}}}}, "precursor_on_the_clean_surfaces": {"Mo(110)": {"cell": "1.12 nm², 64 atoms before the gas, 3×3 k-points and 510 eV", "doubts": ["Some of these results are doubtful; see the notes after them."], "whole_molecule": {"held_by": "4 bonds between its Mo and the face's Mo and 8 bonds between its Cl and the face's Mo", "shortest_distances_Å": {"its Mo to the face's Mo": 2.58, "its Cl to the face's Mo": 2.41}, "its_most_stretched_bond": "Mo–Cl, by 16%", "bader_charge_of_the_bound_molecule_e": -1.8, "binding_energy_eV": {"r²SCAN+rVV10": -6.78, "rev-vdW-DF2": -6.31, "optB88-vdW": -6.23, "spread": "0.55 eV (8%)"}, "vibrations": "calculated", "desorption": {"log10_prefactor_per_second_at_400_C": 17.4, "log10_rate_constant_per_second": {"r²SCAN+rVV10": [-46.6, -32.3, -23.3], "rev-vdW-DF2": [-42.0, -28.8, -20.4], "optB88-vdW": [-41.3, -28.2, -19.9], "spread": [5.3, 4.1, 3.4]}}}, "fastest_reaction_by_r²SCAN+rVV10_at_400_C": {"equation": "MoCl₅ → MoCl₄* + Cl*", "doubts": ["Some of these results are doubtful; see the notes after them."], "sort": "scission of its Mo–Cl bond", "bader_charge_of_the_gas's_atoms_at_its_end_e": -2.19, "reaction_energy_eV": {"r²SCAN+rVV10": -7.56, "rev-vdW-DF2": -6.98, "optB88-vdW": -6.85, "spread": "0.71 eV (9%)"}, "vibrations": "calculated", "notes_on_the_results": {"doubts": ["No barrier was found on the path to its product, so its rate is an upper limit."]}}, "notes_on_the_results": {"doubts": ["The search for poses also met a reacted state (MoCl₅ → MoCl₃* + Cl* + Cl*) at about -7.7 eV in r²SCAN+rVV10, below the bound molecule and every product on the surface that is given. No path to it is given, so the molecule may be held more firmly than these values and rates suggest."]}}, "AlN": {"cell": "1.00 nm², 144 atoms before the gas, 1×1 k-points and 510 eV", "doubts": ["Some of these results are doubtful; see the notes after them."], "whole_molecule": {"held_by": "1 bond between its Mo and the face's N and 9 hydrogen bonds between its Cl and the face's H", "shortest_distances_Å": {"its Mo to the face's N": 1.83, "its Cl to the face's H": 1.93}, "its_most_stretched_bond": "Mo–Cl, by 9%", "bader_charge_of_the_bound_molecule_e": -0.87, "binding_energy_eV": {"r²SCAN+rVV10": -1.38, "rev-vdW-DF2": -1.12, "optB88-vdW": -1.27, "HSE06-D3(BJ)": -1.76, "spread": "0.64 eV (46%)"}, "vibrations": "calculated"}, "fastest_reaction_by_r²SCAN+rVV10_at_400_C": {"equation": "N–H* + MoCl₅ → N–MoCl₄* + HCl", "doubts": ["Some of these results are doubtful; see the notes after them."], "sort": "exchange of its Cl with the face's N–H", "lengths_at_its_top_Å": {"N–H, parting": 1.05, "Mo–Cl, parting": 2.37, "Mo–N, forming": 1.94}, "top_eV": {"r²SCAN+rVV10": -0.69, "optB88-vdW": -0.65, "HSE06-D3(BJ)": -0.9}, "reaction_energy_with_the_by_product_in_the_gas_eV": {"r²SCAN+rVV10": -1.78, "rev-vdW-DF2": -1.54, "optB88-vdW": -1.69, "HSE06-D3(BJ)": -2.24, "spread": "0.70 eV (39%)"}, "desorption_barrier_of_the_by_product_eV": {"r²SCAN+rVV10": 0.43, "rev-vdW-DF2": 0.4, "optB88-vdW": 0.47, "HSE06-D3(BJ)": 0.43, "spread": "0.07 eV (16%)"}, "vibrations": "calculated", "log10_prefactor_per_second_at_400_C": 13.7, "notes_on_the_results": {"doubts": ["Its path starts from a form in which a proton has moved. The one way there that DFT traced has a saddle above the rest of its path, at about -0.19 eV in r²SCAN+rVV10. The bound molecule lies behind that too, so it counts in the rate from the gas, but not in the barrier from there. Another way might be lower."]}}, "other_reactions": [{"equation": "MoCl₅ → MoCl₄(NH)* + Cl*, with what it took from the face in brackets", "doubts": ["Some of these results are doubtful; see the notes after them."], "r²SCAN+rVV10": {"top_eV": 0.22, "reaction_energy_eV": -2.83}, "notes_on_the_results": {"doubts": ["Its reaction energy is that of a lower form of the product, to which no way was calculated."]}}], "notes_on_the_results": {"doubts": ["2 of the face's protons moved to, or well towards, another atom under the bound molecule. The binding includes that, and no barrier to it was searched for."]}}}, "co_reactant_on_the_clean_surface": {"Mo(110)": {"cell": "1.12 nm², 64 atoms before the gas, 3×3 k-points and 510 eV", "whole_molecule": {"held_by": "2 bonds between its H and the face's Mo", "shortest_distances_Å": {"its H to the face's Mo": 1.88}, "its_most_stretched_bond": "H–H, by 17%", "bader_charge_of_the_bound_molecule_e": -0.17, "binding_energy_eV": {"r²SCAN+rVV10": -0.5, "rev-vdW-DF2": -0.4, "optB88-vdW": -0.35, "spread": "0.15 eV (30%)"}, "vibrations": "calculated", "desorption": {"log10_prefactor_per_second_at_400_C": 14.4, "log10_rate_constant_per_second": {"r²SCAN+rVV10": [10.2, 11.2, 11.7], "rev-vdW-DF2": [11.1, 11.9, 12.3], "optB88-vdW": [11.6, 12.3, 12.6], "spread": [1.4, 1.1, 0.9]}}}, "fastest_reaction_by_r²SCAN+rVV10_at_400_C": {"equation": "H₂ → H* + H*", "doubts": ["Some of these results are doubtful; see the notes after them."], "sort": "scission of its H–H bond", "lengths_at_its_top_Å": {"H–H, parting": 1.06}, "bader_charge_of_the_gas's_atoms_at_its_end_e": -0.98, "barrier_eV": {"r²SCAN+rVV10": 0.05, "rev-vdW-DF2": 0.07, "optB88-vdW": 0.08, "spread": "0.03 eV"}, "top_eV": {"r²SCAN+rVV10": -0.45, "rev-vdW-DF2": -0.34, "optB88-vdW": -0.27, "spread": "0.18 eV (40%)"}, "reaction_energy_eV": {"r²SCAN+rVV10": -1.62, "rev-vdW-DF2": -1.41, "optB88-vdW": -1.33, "spread": "0.29 eV (18%)"}, "vibrations": "calculated", "log10_prefactor_per_second_at_400_C": 13.0, "notes_on_the_results": {"doubts": ["By r²SCAN+rVV10 at 400 °C its H could return within a second, so its rate holds only if that H is carried off."]}}, "log10_rate_of_the_fastest_reaction_per_site_per_second": {"r²SCAN+rVV10": [6.2, 6.2, 6.1], "rev-vdW-DF2": [6.2, 6.1, 6.0], "optB88-vdW": [6.2, 6.0, 5.9], "spread": [0.0, 0.2, 0.2]}}}, "co_reactant_on_what_the_precursor_leaves_at_250_C": {"AlN": {"cell": "1.00 nm², 148 atoms before the gas, 1×1 k-points and 510 eV", "whole_molecule": {"held_by": "no bond or hydrogen bond, going by distances", "shortest_distances_Å": {"its H to the face's Mo": 3.41}, "bader_charge_of_the_bound_molecule_e": 0.0, "binding_energy_eV": {"r²SCAN+rVV10": -0.01, "rev-vdW-DF2": 0.0, "optB88-vdW": -0.02, "HSE06-D3(BJ)": -0.02, "spread": "0.02 eV"}, "vibrations": "calculated", "desorption": {"log10_prefactor_per_second_at_400_C": 11.9, "log10_rate_constant_per_second": {"r²SCAN+rVV10": [12.9, 12.7, 12.5], "rev-vdW-DF2": [12.9, 12.7, 12.5], "optB88-vdW": [12.8, 12.6, 12.5], "HSE06-D3(BJ)": [12.8, 12.6, 12.5], "spread": [0.1, 0.1, 0.0]}}}, "fastest_reaction_by_r²SCAN+rVV10_at_400_C": {"equation": "MoCl₄* + H₂ → MoHCl₃* + HCl", "sort": "transfer of its hydrogen to the fragment's Cl", "lengths_at_its_top_Å": {"H–H, parting": 0.79, "Mo–Cl, parting": 3.66, "Mo–H, forming": 2.13}, "barrier_eV": {"r²SCAN+rVV10": 1.31, "rev-vdW-DF2": 1.28, "optB88-vdW": 1.29, "HSE06-D3(BJ)": 1.31, "spread": "0.03 eV (2%)"}, "top_eV": {"r²SCAN+rVV10": 1.3, "rev-vdW-DF2": 1.27, "optB88-vdW": 1.27, "HSE06-D3(BJ)": 1.29, "spread": "0.03 eV (2%)"}, "reaction_energy_with_the_by_product_in_the_gas_eV": {"r²SCAN+rVV10": 1.08, "rev-vdW-DF2": 1.05, "optB88-vdW": 1.13, "HSE06-D3(BJ)": 0.93, "spread": "0.20 eV (19%)"}, "desorption_barrier_of_the_by_product_eV": {"r²SCAN+rVV10": 0.45, "rev-vdW-DF2": 0.42, "optB88-vdW": 0.48, "HSE06-D3(BJ)": 0.41, "spread": "0.07 eV (16%)"}, "vibrations": "calculated", "log10_prefactor_per_second_at_400_C": 10.1}, "log10_rate_of_the_fastest_reaction_per_site_per_second": {"r²SCAN+rVV10": [-9.0, -6.1, -4.2], "rev-vdW-DF2": [-8.7, -5.9, -4.0], "optB88-vdW": [-8.7, -5.8, -4.0], "HSE06-D3(BJ)": [-8.9, -6.0, -4.1], "spread": [0.2]}}}, "comparison": {"about": "These are calculated steps on ideal slabs, and no forecast of whether or where a film grows, even where the methods agree. A rule that we built on such steps called 22 of 50 published cases of selective deposition rightly (44%), where always saying “no selectivity” gets 25. What follows comes from the same states as the rates above. The precursor's uptake is how often an empty site gains it for at least a second. Where the bound molecule stays that long, every collision is assumed to count, less any that a calculated saddle before that state turns back. Otherwise it's the collisions times the chance of its likeliest reaction that leaves its central atom there. It has a range where a product can fall back or carry that atom off, or where the whole molecule, if it ignored its neighbours, would fill most sites but leaves within a second, as the further step that uses that state up takes a second or no time. Where r²SCAN+rVV10 has a by-product leave within that second, its calculated exit is the further step, and gives no range.", "log10_of_the_precursor's_uptake_on_Mo(110)_over_that_on_AlN": {"r²SCAN+rVV10": [3.8], "rev-vdW-DF2": [4.6, 4.7, 4.7], "optB88-vdW": [2.9, 3.4]}, "at_400_C": "By r²SCAN+rVV10, on Mo(110) the precursor binds by 6.8 eV and stays, and is assumed to be taken up at every collision, which is an upper limit, as any barrier on its way in is left out. On AlN the precursor is taken up by reacting (N–H* + MoCl₅ → N–MoCl₄* + HCl), at about 10^1 s⁻¹. On AlN that reaction may have an easier way than the one that is given, so the rate may be too low. Its calculated uptake is at least tenfold faster on Mo(110) by all 3 methods. It's over 1 s⁻¹ on both by r²SCAN+rVV10 and optB88-vdW."}, "run_times": {"about": "Measured hours of all the calculations that this pair draws on, most of which other records share. A card is a GPU.", "programs": ["dft", "dft", "PET-MAD-S 1.6.0", "simple-dftd3 1.7"], "r²SCAN+rVV10": {"core_hours": 412.48}, "rev-vdW-DF2": {"core_hours": 21.17}, "optB88-vdW": {"core_hours": 24.45}, "HSE06-D3(BJ)": {"core_hours": 1.91, "card_hours": 0.09}, "ωB97M-V": {"card_hours": 0.01}, "searches, and other runs": {"core_hours": 93.86, "card_hours": 0.11}}}